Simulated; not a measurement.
{"formula": "ZnS", "space_group": "P3m1", "property": "refractive index and optical absorption", "method": {"name": "r²SCAN by independent particles, moved to HSE06's gap, without excitons, local fields, phonons or spin–orbit coupling", "program": "dft", "known_error": "In our tests on 54 crystals with direct gaps over 1.2 eV, it missed the refractive index measured below the gap by 3% on average, while Abbe numbers were about a quarter too high, and absorption near the edge was often only half the measured."}, "notes": ["The onsets share the error of HSE06's gap. In our tests on 150 semiconductors to which it gave 1 to 4 eV, HSE06 missed the measured gap by 0.3 eV on average, and was up to about 1 eV too narrow in ionic ones.", "The remaining notes are on the crystal's structure and ground state.", "The gap in r²SCAN is typically 20 to 30% too narrow, by our tests."], "structure": {"cell": {"a": 3.81, "c": 56.043}, "sites": [["Zn", "1a", 0, 0, 0], ["Zn", "1a", 0, 0, 0.1112], ["Zn", "1a", 0, 0, 0.2224], ["Zn", "1a", 0, 0, 0.389], ["Zn", "1a", 0, 0, 0.5002], ["Zn", "1a", 0, 0, 0.6667], ["Zn", "1a", 0, 0, 0.8334], ["Zn", "1b", "1/3", "2/3", 0.0556], ["Zn", "1b", "1/3", "2/3", 0.2779], ["Zn", "1b", "1/3", "2/3", 0.4446], ["Zn", "1b", "1/3", "2/3", 0.6112], ["Zn", "1b", "1/3", "2/3", 0.7778], ["Zn", "1b", "1/3", "2/3", 0.889], ["Zn", "1c", "2/3", "1/3", 0.1668], ["Zn", "1c", "2/3", "1/3", 0.3334], ["Zn", "1c", "2/3", "1/3", 0.5557], ["Zn", "1c", "2/3", "1/3", 0.7223], ["Zn", "1c", "2/3", "1/3", 0.9445], ["S", "1a", 0, 0, 0.0696], ["S", "1a", 0, 0, 0.1808], ["S", "1a", 0, 0, 0.3473], ["S", "1a", 0, 0, 0.4585], ["S", "1a", 0, 0, 0.6251], ["S", "1a", 0, 0, 0.7917], ["S", "1a", 0, 0, 0.9584], ["S", "1b", "1/3", "2/3", 0.0139], ["S", "1b", "1/3", "2/3", 0.2363], ["S", "1b", "1/3", "2/3", 0.4029], ["S", "1b", "1/3", "2/3", 0.5696], ["S", "1b", "1/3", "2/3", 0.7361], ["S", "1b", "1/3", "2/3", 0.8473], ["S", "1c", "2/3", "1/3", 0.1251], ["S", "1c", "2/3", "1/3", 0.2918], ["S", "1c", "2/3", "1/3", 0.514], ["S", "1c", "2/3", "1/3", 0.6806], ["S", "1c", "2/3", "1/3", 0.9029]], "relaxed_in": "r²SCAN", "starting_structure": "a calculated one from the Materials Project"}, "values": {"refractive_index_at_long_wavelengths": 2.28, "electronic_permittivity": 5.21, "refractive_index_at_589_nm": 2.37, "birefringence_at_long_wavelengths": 0.004, "birefringence_at_589_nm": 0.005, "abbe_number": 20, "onset_of_direct_absorption_at_1_per_μm_eV": 3.42, "onset_above_band_gap_eV": 0.03, "onset_of_direct_absorption_at_10_per_μm_eV": 4.6, "direct_absorption_at_589_nm_per_μm": 0, "efficiency_of_an_ideal_solar_cell_0.5_μm_thick_by_direct_absorption_percent": 1.6}, "measured": ["Measured on ZnS (cubic, F-43m): electronic permittivity 5.13.", "Measured on ZnS (F-43m): electronic permittivity 5.13.", "Measured on ZnS (phase not stated): electronic permittivity 5.", "Measured on ZnS (phase not stated): refractive index 2.36 (Ag-activated scintillator).", "Measured on ZnS (β, F-43m): refractive index 2.4.", "Measured on ZnS (phase not stated): refractive index 2.3 (visible spectrum).", "Measured on ZnS (wurtzite, P63mc): size of the birefringence 0.02.", "Measured on ZnS (wurtzite, P63mc): size of the birefringence 0.004 (single crystal, at 1400 nm)."], "ground_state": {"method": "r²SCAN", "program": "dft", "energy_above_hull_meV_per_atom": 0, "magnetic_order": "none"}, "notes_on_the_results": {"notes": ["Every transition is moved up by 0.67 eV, which makes the least direct gap 3.39 eV, as in HSE06. That is also its band gap.", "The transition across r²SCAN's least direct gap, at Γ, is allowed: its Kane energy 2|p|²/m is 11.10 eV, as a mean over polarisations. That is summed over the 7 transitions within about 0.03 eV of the lowest.", "The polarisations' onsets lie close together: their spread, from where one reaches 1 per μm to where all do, is 0.02 eV.", "Up to 10 eV, the mean ε₂, smoothed by 0.1 eV, has peaks of 15 at 7.1 eV and 8.9 at 8.8 eV."]}, "run_times": {"this_property": ["HSE06 single point with band energies (36 atoms, 36 k-points, bands at 1 k-point): 57 s on 32 vCPUs (AMD EPYC).", "r²SCAN single point with independent-particle optics (36 atoms, 64 k-points, 298 bands, k·p interpolation between the k-points): 56 s on 16 vCPUs (AMD EPYC).", "r²SCAN single point with independent-particle optics (36 atoms, 64 k-points, 1 k-point for the optics, 64 empty bands): 42 s on 16 vCPUs (AMD EPYC).", "Together these used 57 vCPU-minutes."]}}